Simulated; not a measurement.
{"material": "amorphous SiO₂/largely crystalline HfO₂ with an oxide layer of 75% P and 25% Zr", "family": "dipole layers between amorphous silica and largely crystalline hafnia", "design": {"dopant": "Zr", "codopant": "P", "share": 75}, "added_cations_1e14_per_cm2": {"P": 5.44, "Zr": 1.81}, "method": "Learned potentials made this structure. NEP89 quenched the two films, and PET-MAD relaxed them, and then, with every mass set to 25 u, melted the middle of the stack at 5000 K, held it at 3200 K for 4.5 ps, cooled it to 1400 K in 9 ps and then to 100 K, and relaxed it. r²SCAN at 500 eV (PAW, Γ point, dipole correction) then relaxed it for up to 12 steps, towards 0.12 eV/Å. Atoms tagged 0 stayed where the potentials put them, and those tagged 2 moved as one body. The undoped stacks' and crystalline oxides' values were calculated beforehand in the DFT code, with the same PAW files. A threshold shift is the vacuum step of a blank, which is the same stack with a layer of HfO₂, less this stack's. In trials with P alone, no chain of bonds joined the silica to the hafnia in 3 of 16 cells. The shift of such a cell is that of two separate faces with the oxide between them, and not of a bonded gate stack.", "check_against_measurements": "This method missed its check: for six elements, differences between mean shifts were 0.32 V off, where 0.25 was allowed and predicting no change gives 0.44. That supports a large change's direction, and not its size. The other quantities are unchecked. No measured shift was compared for P. No measured shift was compared for Zr.", "limits": "There is no silicon channel, gate metal or fixed charge, and the layer was put at the interface by hand. The potentials have no explicit long-range electrostatics. PET-MAD's energies favour large dipoles more than r²SCAN's do, so it probably exaggerates differences between layers. The slab's free faces can set its gap. The melt's height is fixed by an assumed volume for each oxide, which the added thickness mostly repeats.", "note": "This is one small glass. Its step scatters from glass to glass by 0.6 to 1.2 V, depending on the layer, so only the mean of many is a prediction. A state's shares are as the DFT code divides it among the atoms, and another division would give other shares.", "zero_of_the_shifts": "The blank only adds HfO₂ to HfO₂, which should shift nothing, yet its vacuum step lies 0.26 ± 0.05 V from that of the stack with no layer, for an unknown cause. So the zero of these shifts is unsure by about that much, and those from the blank were mostly more negative than the measured ones.", "threshold_shift_of_all_cells_V": {"mean": -0.471, "standard_error": 0.108, "cells": 128, "mean_from_the_stack_with_no_layer": -0.206}, "r2SCAN": {"vacuum_step_hafnia_less_silica_eV": -0.634, "slab_gap_eV": 4.208, "highest_filled_state_shares": {"Si": 0.0, "O": 0.95, "Hf": 0.05, "P": 0.0, "Zr": 0.0}, "lowest_empty_state_shares": {"Si": 0.38, "O": 0.6, "Hf": 0.01, "P": 0.0, "Zr": 0.01}, "threshold_shift_V": -1.283, "largest_force_left_eV_per_angstrom": 0.094, "dopants": {"P": {"effective_coordination_number": 3.88, "oxygen_bond_angstrom": 1.532, "share_of_its_oxygens_on_Si": 0.14, "share_of_its_oxygens_on_Hf": 0.33}, "Zr": {"effective_coordination_number": 6.18, "oxygen_bond_angstrom": 2.118, "share_of_its_oxygens_on_Si": 0.08, "share_of_its_oxygens_on_Hf": 0.31}}, "Si_O_Si_bridges": 46, "oxygens_on_one_Si": 4, "O_O_bonds": 0}, "structure_from_the_learned_potentials": {"cell_angstrom": [10.5, 10.5, 30.0], "elements": "Si Si O O Si O Si O O O O O Si O O O Si O O O O Si O O Si O O O O O Si O O O O O O Si O O Si O O O Si O O O O O O Si O Si O O O Si O Si Si O Si Si Si Si Si O Si O Si O O O O Hf O Hf O O Hf O O Hf Hf Hf O Hf Hf O Hf O O O O O O O O Hf Hf O O O Hf Hf O Hf O O O O O Hf O O Hf Hf O O O Hf O O O O O Hf O O O Hf Hf O O O O Hf Hf Hf O O O O P O O O O P O O P O O O O O Zr Zr O O P O O P O O O P O", "tags": "111011001010100101001111001110011000111011100111001000000111101000000110222122221111121121111222212122212212221121122211112111211122212211212121111111111111111111111111111", "positions_angstrom": [[10.26, 7.253, 11.05], [5.069, 4.869, 11.928], [9.639, 7.923, 9.73], [8.092, 8.083, 7.747], [0.073, 2.218, 9.019], [8.089, 8.186, 15.339], [3.524, 4.917, 7.772], [3.116, 3.634, 6.828], [1.79, 9.642, 10.015], [4.098, 6.416, 5.28], [4.958, 3.344, 11.492], [0.769, 2.7, 5.851], [2.277, 10.016, 13.176], [2.774, 8.664, 6.25], [2.64, 6.227, 7.413], [7.749, 3.903, 10.883], [5.498, 5.743, 5.913], [10.079, 3.056, 10.322], [1.29, 6.825, 5.325], [4.812, 10.078, 5.844], [4.354, 9.638, 10.518], [2.742, 5.95, 10.577], [1.157, 6.367, 10.857], [3.243, 1.364, 10.548], [6.309, 0.128, 6.039], [5.06, 5.32, 7.419], [5.214, 8.7, 12.539], [3.656, 7.281, 10.401], [3.116, 4.864, 9.384], [6.863, 2.955, 7.482], [2.055, 2.389, 6.807], [5.269, 1.974, 9.349], [2.652, 8.606, 12.433], [10.346, 6.828, 7.666], [1.585, 2.335, 8.366], [8.13, 5.674, 8.76], [2.306, 7.322, 15.128], [8.586, 2.547, 10.79], [7.811, 1.663, 9.652], [6.619, 6.899, 5.856], [0.552, 10.126, 10.941], [10.387, 0.697, 9.826], [6.203, 5.751, 11.081], [3.594, 10.123, 8.28], [2.75, 7.057, 6.019], [8.97, 6.22, 11.348], [3.513, 5.378, 11.91], [5.66, 0.924, 11.871], [6.418, 1.572, 5.279], [9.166, 7.465, 5.425], [10.464, 8.75, 11.722], [3.431, 10.082, 6.673], [10.021, 4.987, 5.914], [7.791, 7.989, 6.139], [2.642, 0.963, 6.309], [6.151, 4.342, 5.305], [6.517, 0.387, 7.624], [3.991, 8.425, 11.497], [1.161, 0.325, 12.31], [3.179, 10.416, 9.774], [4.773, 1.876, 10.89], [9.66, 3.036, 7.834], [7.757, 5.448, 10.489], [9.029, 7.041, 8.586], [10.364, 6.546, 6.055], [6.956, 3.012, 5.849], [6.589, 1.735, 8.509], [8.534, 3.008, 5.452], [9.867, 3.431, 6.26], [1.548, 9.71, 19.554], [5.229, 10.319, 13.008], [7.341, 9.453, 5.586], [5.944, 7.37, 24.714], [8.337, 9.119, 22.707], [3.137, 0.37, 24.662], [7.09, 4.294, 17.505], [5.616, 2.12, 22.904], [9.754, 0.366, 23.193], [5.944, 0.37, 24.715], [3.087, 9.121, 22.705], [0.625, 8.041, 18.556], [10.32, 2.703, 14.169], [1.351, 1.932, 19.956], [3.184, 2.119, 20.469], [5.675, 0.544, 18.742], [7.088, 9.119, 24.292], [4.333, 7.347, 21.052], [8.046, 2.309, 20.644], [4.502, 7.37, 23.188], [7.027, 3.95, 20.653], [3.259, 5.654, 20.438], [2.005, 5.947, 17.162], [1.906, 8.825, 17.111], [5.616, 5.619, 22.902], [3.086, 2.121, 22.706], [0.695, 0.367, 24.718], [3.086, 5.623, 22.706], [8.557, 3.358, 16.548], [8.385, 3.871, 24.667], [8.392, 5.533, 20.617], [1.84, 5.617, 24.293], [5.944, 3.871, 24.716], [0.365, 9.118, 22.905], [6.667, 2.391, 18.038], [7.089, 5.619, 24.293], [1.84, 2.118, 24.293], [6.792, 10.435, 17.107], [7.089, 2.119, 24.293], [0.694, 3.868, 24.721], [3.135, 3.87, 24.661], [7.005, 0.407, 20.235], [2.075, 7.283, 19.844], [8.336, 2.121, 22.708], [8.372, 1.367, 16.928], [7.049, 7.616, 20.558], [3.136, 7.37, 24.664], [9.752, 7.368, 23.193], [4.503, 3.871, 23.189], [4.032, 0.357, 21.085], [9.521, 3.912, 21.058], [6.151, 7.702, 17.339], [0.054, 0.677, 19.217], [0.364, 5.618, 22.906], [4.127, 1.706, 18.794], [3.988, 3.862, 21.078], [0.017, 5.959, 18.752], [0.364, 2.118, 22.908], [3.202, 9.04, 20.495], [9.548, 9.168, 19.052], [1.982, 4.477, 19.201], [0.696, 7.368, 24.718], [1.841, 9.116, 24.292], [9.752, 3.867, 23.194], [9.017, 2.024, 18.948], [8.386, 7.37, 24.667], [8.386, 0.368, 24.665], [10.115, 0.584, 17.243], [5.721, 7.24, 19.138], [4.504, 0.371, 23.19], [8.374, 9.088, 20.658], [5.615, 9.121, 22.902], [9.522, 0.397, 21.066], [8.336, 5.622, 22.708], [4.558, 5.67, 18.986], [2.29, 5.855, 15.622], [4.718, 9.163, 19.12], [5.402, 4.849, 13.546], [10.074, 7.673, 16.77], [8.312, 1.346, 14.774], [2.546, 8.806, 15.764], [5.912, 4.686, 15.951], [9.792, 6.46, 14.575], [8.855, 2.374, 13.787], [7.419, 5.73, 18.837], [4.008, 9.093, 15.782], [5.536, 6.984, 14.807], [8.413, 5.804, 16.352], [1.37, 4.967, 14.884], [9.796, 4.45, 15.249], [6.21, 8.862, 15.76], [1.769, 9.659, 14.718], [8.683, 1.855, 12.293], [9.07, 7.109, 15.781], [0.425, 4.008, 17.176], [8.23, 3.781, 13.915], [1.013, 4.966, 18.154], [3.672, 0.305, 13.318], [3.713, 5.303, 15.383], [6.103, 10.295, 14.315], [5.233, 5.542, 14.912], [9.521, 7.352, 21.08]]}, "structure_after_r2SCAN": {"cell_angstrom": [10.5, 10.5, 30.0], "elements": "Si Si O O Si O Si O O O O O Si O O O Si O O O O Si O O Si O O O O O Si O O O O O O Si O O Si O O O Si O O O O O O Si O Si O O O Si O Si Si O Si Si Si Si Si O Si O Si O O O O Hf O Hf O O Hf O O Hf Hf Hf O Hf Hf O Hf O O O O O O O O Hf Hf O O O Hf Hf O Hf O O O O O Hf O O Hf Hf O O O Hf O O O O O Hf O O O Hf Hf O O O O Hf Hf Hf O O O O P O O O O P O O P O O O O O Zr Zr O O P O O P O O O P O", "tags": "111011001010100101001111001110011000111011100111001000000111101000000110222122221111121121111222212122212212221121122211112111211122212211212121111111111111111111111111111", "positions_angstrom": [[10.276, 7.261, 11.053], [5.112, 4.895, 11.853], [9.65, 7.92, 9.725], [8.092, 8.083, 7.747], [0.08, 2.228, 9.022], [8.321, 8.207, 15.11], [3.524, 4.917, 7.772], [3.116, 3.634, 6.828], [1.791, 9.652, 10.004], [4.098, 6.416, 5.28], [4.928, 3.382, 11.412], [0.769, 2.7, 5.851], [2.371, 10.032, 13.157], [2.774, 8.664, 6.25], [2.64, 6.227, 7.413], [7.748, 3.905, 10.872], [5.498, 5.743, 5.913], [10.084, 3.102, 10.29], [1.29, 6.825, 5.325], [4.812, 10.078, 5.844], [4.38, 9.669, 10.487], [2.772, 5.982, 10.575], [1.187, 6.392, 10.857], [3.236, 1.38, 10.526], [6.309, 0.128, 6.039], [5.06, 5.32, 7.419], [5.297, 8.732, 12.474], [3.691, 7.305, 10.361], [3.124, 4.88, 9.385], [6.863, 2.955, 7.482], [2.055, 2.389, 6.807], [5.244, 1.994, 9.294], [2.723, 8.626, 12.399], [10.346, 6.828, 7.666], [1.585, 2.335, 8.366], [8.13, 5.674, 8.76], [2.593, 7.322, 14.981], [8.599, 2.563, 10.75], [7.816, 1.666, 9.63], [6.619, 6.899, 5.856], [0.576, 10.138, 10.959], [10.402, 0.724, 9.856], [6.217, 5.779, 10.981], [3.594, 10.123, 8.28], [2.75, 7.057, 6.019], [8.996, 6.209, 11.332], [3.568, 5.437, 11.908], [5.706, 0.971, 11.777], [6.418, 1.572, 5.279], [9.166, 7.465, 5.425], [10.476, 8.762, 11.715], [3.431, 10.082, 6.673], [10.021, 4.987, 5.914], [7.791, 7.989, 6.139], [2.642, 0.963, 6.309], [6.151, 4.342, 5.305], [6.517, 0.387, 7.624], [4.054, 8.443, 11.459], [1.218, 0.32, 12.319], [3.178, 10.427, 9.768], [4.764, 1.906, 10.84], [9.66, 3.036, 7.834], [7.778, 5.451, 10.468], [9.029, 7.041, 8.586], [10.364, 6.546, 6.055], [6.956, 3.012, 5.849], [6.589, 1.735, 8.509], [8.534, 3.008, 5.452], [9.867, 3.431, 6.26], [1.702, 9.712, 19.39], [5.319, 10.361, 12.925], [7.341, 9.453, 5.586], [6.117, 7.422, 24.503], [8.51, 9.171, 22.495], [3.31, 0.421, 24.45], [7.307, 4.294, 17.376], [5.788, 2.172, 22.692], [9.926, 0.418, 22.981], [6.117, 0.422, 24.503], [3.26, 9.173, 22.493], [0.769, 8.045, 18.422], [10.507, 2.717, 13.976], [1.568, 1.958, 19.752], [3.394, 2.173, 20.256], [5.85, 0.56, 18.534], [7.261, 9.171, 24.08], [4.524, 7.392, 20.837], [8.23, 2.343, 20.432], [4.675, 7.422, 22.976], [7.221, 3.983, 20.392], [3.452, 5.693, 20.231], [2.22, 5.933, 16.98], [2.18, 8.738, 17.038], [5.788, 5.671, 22.691], [3.259, 2.173, 22.494], [0.868, 0.418, 24.506], [3.259, 5.675, 22.494], [8.776, 3.393, 16.411], [8.558, 3.923, 24.455], [8.592, 5.589, 20.412], [2.013, 5.669, 24.081], [6.117, 3.923, 24.504], [0.538, 9.17, 22.693], [6.87, 2.407, 17.892], [7.262, 5.671, 24.081], [2.013, 2.169, 24.081], [7.009, 10.463, 16.924], [7.262, 2.171, 24.081], [0.867, 3.92, 24.509], [3.308, 3.921, 24.449], [7.186, 0.432, 20.028], [2.248, 7.302, 19.684], [8.509, 2.173, 22.496], [8.594, 1.381, 16.783], [7.23, 7.661, 20.379], [3.309, 7.422, 24.452], [9.925, 7.419, 22.981], [4.676, 3.923, 22.977], [4.217, 0.398, 20.867], [9.701, 3.96, 20.844], [6.405, 7.783, 17.17], [0.268, 0.708, 19.031], [0.537, 5.67, 22.694], [4.322, 1.743, 18.578], [4.203, 3.912, 20.866], [0.215, 5.951, 18.533], [0.537, 2.17, 22.696], [3.385, 9.076, 20.296], [9.696, 9.206, 18.84], [2.186, 4.486, 19.012], [0.869, 7.419, 24.506], [2.014, 9.168, 24.08], [9.925, 3.919, 22.982], [9.233, 2.055, 18.755], [8.558, 7.422, 24.456], [8.558, 0.42, 24.454], [10.342, 0.6, 17.056], [5.918, 7.284, 18.95], [4.677, 0.423, 22.978], [8.537, 9.152, 20.451], [5.788, 9.172, 22.69], [9.711, 0.442, 20.859], [8.509, 5.674, 22.496], [4.734, 5.737, 18.762], [2.52, 5.847, 15.449], [4.9, 9.196, 18.917], [5.585, 4.842, 13.423], [10.308, 7.723, 16.555], [8.526, 1.348, 14.663], [2.782, 8.786, 15.679], [6.156, 4.7, 15.811], [10.027, 6.48, 14.367], [9.028, 2.385, 13.676], [7.624, 5.794, 18.639], [4.231, 9.128, 15.654], [5.726, 6.984, 14.678], [8.659, 5.845, 16.162], [1.591, 4.994, 14.682], [10.011, 4.471, 15.087], [6.453, 8.893, 15.577], [1.927, 9.654, 14.706], [8.762, 1.832, 12.214], [9.309, 7.142, 15.571], [0.661, 4.001, 16.97], [8.403, 3.787, 13.808], [1.23, 4.968, 17.951], [3.763, 0.329, 13.258], [3.936, 5.264, 15.254], [6.265, 10.377, 14.178], [5.444, 5.539, 14.787], [9.724, 7.405, 20.846]]}, "run_times": ["melt and quench of 2 cells with the learned potential PET-MAD, 64 runs (171 atoms): 2,041 to 5,690 s each on 4 vCPUs (AMD EPYC, Intel Xeon).", "r²SCAN relaxation, 128 runs (171 atoms): 149 to 889 s each on 16 vCPUs (AMD EPYC, Intel Xeon).", "HSE06 single point, 4 runs (171 atoms): 454 to 640 s each on 16 vCPUs (AMD EPYC, Intel Xeon)."]}